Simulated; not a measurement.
{"formula": "ThFe3", "space_group": "R-3m", "property": "magnetocrystalline anisotropy and orbital moments", "method": {"name": "r²SCAN with spin–orbit coupling, in the projected form, by second variation, summed by tetrahedra, without the spins' canting", "program": "dft", "known_error": "On 20 ferromagnetic metals in our tests, given their measured structures and orders, it had the measured easy direction for 16 and the anisotropy constant within a factor of two for 10, but another order can reverse its sign. r²SCAN has no unique form for spins that can tilt. On 60 random magnets with small cells, in the DFT code but with smearing, older PAW data and coarser k-meshes, the spin–orbit part in its multicollinear form, which we trust less, differed from the projected form's by a median of 21%, and had the other sign for 6."}, "notes": ["The anisotropy is for 0 K, and includes the dipolar energy. We haven't tested the orbital moments against measurements.", "An element's sites are numbered as they come in the structure.", "The remaining notes are on the crystal's structure and ground state.", "r²SCAN puts the magnetic metals Cr, Fe and Co too low in energy beside many of their compounds, so one that has been made can seem unstable, most of all where that element is among its competing phases.", "r²SCAN can give a metal moments that are too large, or that the real one lacks, and can choose the wrong order."], "caution": "Some of these results are doubtful; see the notes after them.", "structure": {"cell": {"a": 5.192, "c": 25.24}, "sites": [["Th", "3a", 0, 0, 0], ["Th", "6c", 0, 0, 0.1415], ["Fe", "3b", 0, 0, 0.5], ["Fe", "6c", 0, 0, 0.3323], ["Fe", "18h", 0.1644, 0.8356, 0.4141]], "relaxed_in": "r²SCAN", "starting_structure": "a calculated one from the Materials Project"}, "values": {"anisotropy_constant_MJ_per_m3": 0.4, "anisotropy_energy_meV_per_magnetic_atom": 0.054, "easy_axis": "c", "direction_is_clear_of_the_k_point_error": false, "spin_magnetisation_T": 1.16, "orbital_moments_μB": {"spins along c": {"Th1": -0.037, "Th2": -0.046, "Fe1": -0.056, "Fe2": 0.007, "Fe3": 0.037}, "spins along a": {"Th1": -0.062, "Th2": -0.047, "Fe1": 0.039, "Fe2": 0.033, "Fe3": 0.022}}}, "measured": ["Measured: saturation moment per atom 1.03 μB (PuNi3 type, 0 K)."], "ground_state": {"method": "r²SCAN", "program": "dft", "energy_above_hull_meV_per_atom": 54, "magnetic_order": "ferromagnetic"}, "notes_on_the_results": {"notes": ["Spin–orbit coupling is added to the collinear state by second variation. In r²SCAN the spin moments within atomic spheres are Th1 −0.43, Th2 −0.47, Fe1 2.56, Fe2 2.75, Fe3 2.63 μB. The magnetic atoms are taken to be those of Fe1, Fe2 and Fe3.", "The easy axis comes out as c. Spins at right angles to it, along a, cost 0.054 meV per magnetic atom more, so K = 0.397 MJ/m³, to within about 0.355 from the k-points and how they are summed. K is too near its error, so which direction is easier isn't settled.", "In meV per magnetic atom, the energy along a less that along c is made of +0.134 from spin–orbit coupling in second variation with smearing, −0.097 from removing the smearing and +0.017 from the dipolar fields between the atoms (without a sample's shape). Half the change in each element's spin–orbit energy is Th +0.603, Fe −0.271. That splits what two elements cause together equally between them, and would add up to the first part if second order were exact. Here the shares add up to +0.332, which is far from it, so they are at best a rough guide to which element causes the anisotropy.", "Orbital moments are means over a site's atoms, projected on orthogonalised (Löwdin) atomic orbitals, in second variation, and positive where parallel to the atom's spin.", "The anisotropy field 2|K|/M would be 0.86 T and the hardness 0.61, but no field, magnetic hardness or energy product is given as a value, since K's sign isn't settled.", "The elements' parts add up to far more than the first part, as second order isn't enough, so second variation may be far off a self-consistent result.", "The dipolar part is summed over the spin density of the run without spin–orbit coupling. It leaves out each atom's field on itself, taking an atom to be all the points that lie nearest to it. With touching spheres as the atoms, it would be +0.019 meV per magnetic atom, in place of +0.017.", "In its projected form, r²SCAN sees the spin density only along the direction that is being tested, so a tilt of the spins away from that direction has no exchange field. Symmetry lets the spins cant when they lie along some of these directions. The projected form leaves out the energy of that canting, which can exceed the whole anisotropy, and reverse its sign.", "By the DFT code's own check, second variation's spin–orbit part may be off even in sign, through terms of higher order in the coupling or too coarse a k-mesh.", "The finest k-mesh has 5,292 points. The directions' energies are summed on it by tetrahedra, which have no smearing but converge more slowly with the k-mesh. The density, the spin and orbital moments and the elements' shares have a Gaussian smearing of 0.1 eV. The PAW data and the cutoff, of 561 eV, are the defaults of the DFT code."]}, "run_times": {"this_property": ["r²SCAN single point (12 atoms, 196 k-points, spin-polarised): 42 s on 4 vCPUs (Intel Xeon).", "NumPy and SciPy, dipolar sum over the spin density: 10 s on 4 vCPUs (Intel Xeon).", "r²SCAN single point with force-theorem magnetic anisotropy, continued from the converged state, 2 runs (12 atoms, 196 k-points, spin-polarised): 6.6 min (1,568-point k-mesh for the non-self-consistent bands) and 14 min (5,292-point k-mesh for the non-self-consistent bands) on 4 vCPUs (Intel Xeon).", "Together these used 86 vCPU-minutes."]}}